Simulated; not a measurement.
{"formula": "CdSe", "space_group": "P6_3mc", "property": "point defect", "of": {"defect": "Cr on Cd's site"}, "method": {"name": "DD-RSH-CAM supercell at one k-point, with the atoms relaxed from where r²SCAN+rVV10 left them after a search in PBEsol, and corrected for its size, with r²SCAN+rVV10's changes of energy in a larger supercell of 96 atoms", "program": "Our DFT code for the hybrid's energies, with VASP 6.6.1 for the search and the defect's orbitals, our DFT code for the band gap and the permittivities, and pydefect 0.10.1 for the correction", "known_error": "Only four levels of V to Ni in semiconductors were checked, which were 0.5 eV from measured ones on average and up to 1.2; those tests had no larger supercell and no relaxation in the hybrid. This method failed a later check on 3d metals on a host atom's site, though it would have passed without the cases in Ge. It missed 4 of 13 measured levels, and we allowed at most a fifth. With each missed one put at a band edge, it was off by 27% of the gap on average, and a guess of mid-gap by 28%. That leaves out 32 more, which it hadn't settled or hadn't been run for. Of the 8 in hosts other than Ge it missed 1, and was off by 19%, against that guess's 23%. Those checks against measurement, and any on this hybrid's levels in the notes, took its energies from VASP, and weren't repeated with our DFT code's, which are used here."}, "notes": ["Charges from +4 to −2 were calculated, in a supercell of 48 atoms whose images lie 11.1 Å apart. There, at one mean-value k-point, away from Γ, VASP relaxed 42 defect structures with PBEsol, and then, with r²SCAN+rVV10, the best at each charge that the defect held. A relaxation stops, often at its first step in the second functional, once it is predicted to gain under 4 meV more in the first or 8 meV in the second, and that gain is counted. One that runs out of steps may have up to 50 meV left. The size correction (after Kumagai and Oba) uses a static permittivity of 9.4 to 9.9 by axis.", "Where Cr has a partly filled d or f shell, its levels are less sure, since its starting structures and spins come from semilocal functionals, and a hybrid too can misplace such a shell.", "Only the nearest neighbours are listed, so longer bonds may be left out."], "caution": "The crystal's structure or ground state is in some doubt; see the notes after the results.", "structure": {"cell": {"a": 4.317, "c": 7.042}, "sites": [["Cd", "2b", "1/3", "2/3", 0], ["Se", "2b", "1/3", "2/3", 0.3757]], "relaxed_in": "r²SCAN+rVV10", "starting_structure": "a measured one from the Crystallography Open Database"}, "values": {"host_band_gap_eV": 2.1, "stable_charges": [1, 0], "transition_levels": [{"charges": "+1/0", "above_valence_band_eV": 0.23, "below_conduction_band_eV": 1.87}], "capture_of_a_carrier": {"charge_before": 1, "captures": "electron", "zero_phonon_line_eV": 1.87, "relaxation_energy_eV": 0.44, "mean_phonon_energy_meV": 23, "huang_rhys_factor": null, "classical_barrier_to_nonradiative_capture_eV": null, "emission_peak_if_radiative_eV": 1.43, "emission_width_at_300_K_eV": 0.37}}, "measured": ["Measured on CdSe (P63mc): defect level above the valence band 0.64 eV (for Cr, single donor (0/+)).", "Measured on CdSe (P63mc): defect level above the valence band 0.64 eV (for Cr, donor (0/+), substitutional on cation site)."], "ground_state": {"method": "r²SCAN+rVV10", "program": "our DFT code", "energy_above_hull_meV_per_atom": 0, "magnetic_order": "none"}, "notes_on_the_results": {"notes": ["VASP then relaxed the perfect cell and six of the defect's structures in DD-RSH-CAM, on the same lattice but without dispersion forces. The perfect cell's atoms hardly moved. The valence-band top is the perfect cell's highest level, moved by r²SCAN's step from its k-point to the true top, and the gap of 2.1 eV is DD-RSH-CAM's by our DFT code. DD-RSH-CAM's share of exact exchange falls from 100% at short range to 16% at long range, which is the inverse of the crystal's electronic permittivity, and is half way between at 0.4 Å. Our DFT code then relaxed each of VASP's DD-RSH-CAM supercells further, with its own PAW files, starting from VASP's spins, and sought no other spin. The hybrid's structures, energies and forces, the potentials for its size corrections and the perfect cell's moves, gain and levels are all our DFT code's. VASP's runs give only the shapes and heights of the defect's orbitals, which decide whether a state counts, and the atoms' shares of the spin.", "With r²SCAN+rVV10, VASP also relaxed the states that are stable or nearly so in a larger supercell, of 96 atoms whose images lie 14.1 Å apart, and corrected them likewise. That changed their energies by 0.00 eV at +2, +0.10 eV at +1, +0.06 eV at 0 and −0.05 eV at −1. DD-RSH-CAM wasn't run in that cell, and its energies at those charges are given the same changes.", "As the Fermi level rises through the gap, the defect's charge goes from +1 to 0. (+1/0) lies 0.23 eV above the valence-band top and 1.87 eV below the conduction-band bottom. No negative state was found to be stable in the gap.", "Counting from the valence-band top, the study from r²SCAN+rVV10's energies, in HSE06's gap of 1.6 eV, has (+2/+1) at 0.11 eV; (+1/0) at 0.73 eV. That puts (+2/+1) 1.48 eV and (+1/0) 0.85 eV below HSE06's conduction-band bottom.", "At a charge of +1, with three unpaired electrons and 88% of the atoms' spin on one Cr, it has 4 Se at 2.47 Å, where Cd had 4 Se at 2.64 Å. At a charge of 0, with four unpaired electrons and 97% of the atoms' spin on one Cr, it has 4 Se at 2.57 Å, where Cd had 4 Se at 2.64 Å.", "In DD-RSH-CAM some of the charge is in a band at a charge of +4 and +2, so those are left out.", "At a charge of +1 the defect can capture an electron from the conduction-band bottom, which frees 1.87 eV. The atoms then move, and give 0.44 eV to phonons, so the emission peaks at 1.43 eV. Of that relaxation, 0.09 eV is the correction for the cell's size, mostly for the ions' polarisation beyond it. The motion and its forces are only those within the cell. By the forces that set off that motion, the phonons' mean energy is 23 meV. That makes the band 0.24 eV wide at half its height in the cold, and 0.37 eV at 300 K. The classical barrier to capture and the Huang–Rhys factor are too sensitive to the small forces that were left on the initial structure to be given. Any error in DD-RSH-CAM's gap passes into these energies. Stiff modes rule the phonons' mean energy, so a Huang–Rhys factor made from it would be a lower bound. This isn't the light of a transition within Cr's own d or f shells, which wasn't calculated. This hybrid's light wasn't checked against measurement.", "The functionals r²SCAN+rVV10, HSE06 and DD-RSH-CAM agree that this defect can turn positive (a donor level), but not on its charges: in r²SCAN+rVV10 it is stable at a charge of +2, +1 and 0; in HSE06 and DD-RSH-CAM at +1 and 0. A level counts here however deep it is, and needn't dope the crystal. The one level that can be compared is (+1/0): r²SCAN+rVV10, HSE06 and DD-RSH-CAM put it 46%, 26% and 11% of the way up their gaps, and differ by 35% of the gap. These results aren't independent: each hybrid starts from r²SCAN+rVV10's structures and spins and tries no other charge, and r²SCAN+rVV10 takes HSE06's band edges.", "The remaining notes are on the crystal's structure and ground state.", "At its size, the gap in r²SCAN+rVV10 is typically 20 to 40% too narrow, by our tests, and can be under half the real one."]}, "run_times": {"this_property": ["Our DFT code, r²SCAN DFPT permittivity and Born charges with their ground state (4 atoms, 245 k-points, 700-point k-mesh for the density and further k-points of its own for the field's response): 73 s on 4 vCPUs (AMD EPYC).", "Our DFT code, RPA@r²SCAN dielectric matrix at one q-point with its ground state (4 atoms, 2×2×2 k-mesh, 1,020 empty bands, 150 eV screening cutoff): 9 s on 16 vCPUs (AMD EPYC).", "Our DFT code, DD-RSH-CAM single point (4 atoms, 196 k-points): 21 s on 16 vCPUs (AMD EPYC).", "Our DFT code, r²SCAN single point, 2 runs (4 atoms): 6 s (108 k-points) and 7 s (486 k-points) on 4 vCPUs (AMD EPYC).", "Our DFT code, r²SCAN single point with band energies, 3 runs (4 atoms): from 5 s (108 k-points, bands at 3 k-points) to 8 s (108 k-points, bands at 64 k-points) on 4 vCPUs (AMD EPYC), summing to 20 s.", "Our DFT code, HSE06 single point (4 atoms, 196 k-points): 13 s on 16 vCPUs (AMD EPYC).", "Our DFT code, r²SCAN DFPT Γ-point phonons, permittivity and Born charges with their ground state (4 atoms, 245 k-points, 700-point k-mesh for the density and further k-points of its own for the field's response): 83 s on 4 vCPUs (AMD EPYC).", "pydefect, finite-size charge corrections, 49 runs: 1 to 4 s each on 4 vCPUs, summing to 2.0 min.", "pydefect, finite-size charge corrections, 6 runs: 2 to 4 s each on 16 vCPUs (AMD EPYC), summing to 17 s.", "Our DFT code, DD-RSH-CAM single point of a supercell (48 atoms, 1 k-point): 9.9 min on 4 vCPUs (Intel Xeon).", "Our DFT code, DD-RSH-CAM single point of a supercell (48 atoms, 1 k-point, spin-polarised): 8.4 min on 16 vCPUs (Intel Xeon).", "Our DFT code, DD-RSH-CAM further relaxation of a supercell's atoms, 7 runs (48 atoms, 1 k-point): from 4.2 min (1 step) to 3.9 h (spin-polarised, 3 steps) on 4 vCPUs (Intel Xeon), summing to 13 h.", "Its runs, timed or not, include those on the perfect crystal, and the semilocal search for the defect's structures."]}}